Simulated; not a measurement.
{"formula": "HfZrSe6", "space_group": "Pm", "property": "band gap under pressure", "method": {"name": "r²SCAN+rVV10, from cells of slightly less and more volume with the shape and atoms relaxed, at 0 K", "program": "dft", "known_error": "In our tests of r²SCAN on nine mostly stiff crystals without moments, the gap's dE/d ln V was on average 1.0 eV from the measured one and its dE/dP 7 meV per GPa, though a soft crystal's error per GPa can be many times that."}, "notes": ["Its molecules, chains or layers are only weakly bound to one another, so the modulus, and any slope per GPa, is rough.", "The slopes leave out spin–orbit coupling, which can change them."], "caution": "The crystal's structure or ground state is in some doubt; see the notes after the results.", "structure": {"cell": {"a": 5.421, "b": 3.744, "c": 9.48, "beta": 97.62}, "sites": [["Hf", "1a", 0, 0, 0], ["Zr", "1b", 0.4282, 0.5, 0.687], ["Se", "1a", 0.1682, 0, 0.5161], ["Se", "1a", 0.4775, 0, 0.8987], ["Se", "1a", 0.6003, 0, 0.5107], ["Se", "1b", 0.26, 0.5, 0.1687], ["Se", "1b", 0.8263, 0.5, 0.174], ["Se", "1b", 0.9518, 0.5, 0.7913]], "relaxed_in": "r²SCAN+rVV10", "starting_structure": "a calculated one from the Open Quantum Materials Database"}, "values": {"gap_slope_with_pressure_meV_per_GPa": -139, "gap_slope_with_log_volume_eV": 4.86, "least_direct_gap_slope_with_log_volume_eV": 4.39, "hydrostatic_bulk_modulus_GPa": 35.0}, "ground_state": {"method": "r²SCAN+rVV10", "program": "dft", "energy_above_hull_meV_per_atom": 0, "band_gap_eV": 0.56, "band_gap_with_spin_orbit_eV": 0.48, "magnetic_order": "none"}, "notes_on_the_results": {"notes": ["With 2% less and more volume (steps of 0.02 in ln V), and the shape and atoms relaxed, the pressure changes by +0.77 and −0.63 GPa, which is a bulk modulus of 35.0 GPa. Each 1% of volume changes a by 0.26%, b by 0.14% and c by 0.60%, and the angles too.", "The r²SCAN+rVV10 gap changes by −98 meV when squeezed and by +97 meV when stretched, so dE/d ln V is 4.86 eV and dE/dP is −138.9 meV per GPa.", "The least direct gap changes by −89 meV when squeezed and by +86 meV when stretched, so its dE/d ln V is 4.39 eV and its dE/dP is −125.5 meV per GPa.", "The remaining notes are on the crystal's structure and ground state.", "At its size, the gap in r²SCAN+rVV10 is typically 20 to 40% too narrow, by our tests, and can be under half the real one."]}, "run_times": {"this_property": ["r²SCAN+rVV10 relaxation in a fixed cell, 7 runs (8 atoms, 210 k-points): from 14 s (1 step) to 50 s (5 steps) on 16 vCPUs (AMD EPYC), summing to 3.9 min.", "r²SCAN+rVV10 single point with band energies, 3 runs (8 atoms, bands at 74 k-points): from 11 s (120 k-points) to 14 s (126 k-points) on 16 vCPUs (AMD EPYC), summing to 38 s.", "Together these used 72 vCPU-minutes."]}}